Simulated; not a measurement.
{"formula": "La4FeSb2S10", "space_group": "Pbcm", "property": "relaxed structure and ground state", "method": {"name": "r²SCANh", "program": "dft", "in_general": "The crystal is relaxed with density functional theory in a plane-wave PAW code, using r²SCANh, a hybrid of r²SCAN with a tenth of exact exchange, with spin. DFT starts from a learned potential's guess (PET-MAD or PET-OMat) where that lies near the starting structure, and from the starting structure too where the guess goes far. A few collinear magnetic orders are tried wherever a moment survives, and the relaxation keeps the starting symmetry unless such an order lowers it. All this is at 0 K, for perfectly ordered crystals, without zero-point energy, spin–orbit coupling, a Hubbard U or long-range dispersion forces. Here r²SCAN relaxes each crystal first and searches its magnetic orders. r²SCANh then relaxes it again on a coarser k-mesh, and its energy is corrected to the usual mesh by the change that r²SCAN shows between the two. That leaves an error of about 2 meV per atom in an insulator, and up to 20 in a metal. Where both functionals give a crystal no moments and a gap of over 0.15 eV, and r²SCAN shows that the coarser mesh displaces its structure, that is corrected in the same way."}, "values": {"volume_Å3_per_atom": 22.8, "density_g_per_cm3": 5.04, "formation_energy_eV_per_atom": -1.702, "band_gap_eV": 1.61, "least_direct_gap_eV": 1.61, "magnetic_order": "antiferromagnetic", "net_spin_moment_μB_per_formula_unit": 0.0, "largest_atomic_spin_moment_μB": 3.31}, "structure": {"cell": {"a": 15.086, "b": 7.67, "c": 13.402}, "sites": [["La", "4c", 0.1246, 0.25, 0], ["La", "4c", 0.6259, 0.25, 0], ["La", "4d", 0.1905, 0.6194, 0.25], ["La", "4d", 0.4372, 0.377, 0.25], ["Fe", "4c", 0.3769, 0.25, 0], ["Sb", "4d", 0.0369, 0.9592, 0.25], ["Sb", "4d", 0.2845, 0.045, 0.25], ["S", "4d", 0.1265, 0.2351, 0.25], ["S", "4d", 0.3737, 0.7613, 0.25], ["S", "8e", 0.044, 0.5742, 0.1055], ["S", "8e", 0.2093, 0.5866, 0.6057], ["S", "8e", 0.291, 0.0752, 0.6017], ["S", "8e", 0.4649, 0.0876, 0.1049]], "relaxed_in": "r²SCANh", "starting_structure": "a measured one from the Crystallography Open Database", "before_relaxation": {"space_group": "Pbcm", "cell": {"a": 15.066, "b": 7.59, "c": 13.341}, "sites": [["La", "4c", 0.1226, 0.25, 0], ["La", "4c", 0.627, 0.25, 0], ["La", "4d", 0.1897, 0.6206, 0.25], ["La", "4d", 0.4372, 0.377, 0.25], ["Fe", "4c", 0.3756, 0.25, 0], ["Sb", "4d", 0.0354, 0.9549, 0.25], ["Sb", "4d", 0.2842, 0.0488, 0.25], ["S", "4d", 0.125, 0.2397, 0.25], ["S", "4d", 0.3734, 0.7597, 0.25], ["S", "8e", 0.0436, 0.5775, 0.1047], ["S", "8e", 0.2082, 0.5843, 0.6052], ["S", "8e", 0.2897, 0.0763, 0.6024], ["S", "8e", 0.4647, 0.0863, 0.1049]]}}, "measured": ["Measured at an unlisted temperature: a = 15.066 Å, b = 7.590 Å and c = 13.341 Å (Zhao et al., Inorganic Chemistry, 2009; COD 4303798). The relaxed volume is 1.6% larger. In the measured cell, the relaxed fractional coordinates put every atom within 0.05 Å of its measured place."], "notes_on_the_results": {"notes": ["Relaxed La₄FeSb₂S₁₀: space group Pbcm, 68 atoms in the primitive cell, 22.80 Å³ per atom, 5.04 g/cm³", "Neighbours: La1 has 10 S at 3.11 to 3.35 Å. La2 has 10 S at 3.07 to 3.35 Å. La3 has 8 S at 2.91 to 3.10 Å and 3 Sb (1 at 3.49, 1 at 3.56 and 1 at 3.64 Å). La4 has 8 S at 2.93 to 3.10 Å and 1 Sb at 3.43 Å. Fe has 4 S (2 at 2.30 and 2 at 2.31 Å) [FeS₄ tetrahedron]. Sb1 has 6 S (3 at 2.45 to 2.51 and 3 at 3.01 to 3.26 Å) and 1 La at 3.49 Å [2 more S at 3.53 Å]. Sb2 has 4 S (2 at 2.46, 1 at 2.56 and 1 at 2.79 Å) and 1 La at 3.43 Å [SbS₄, all to one side, with angles of 80, 84, 104 and 153°]. S1 has 3 Sb (1 at 2.51, 1 at 2.79 and 1 at 3.01 Å) and 3 La (1 at 3.10 and 2 at 3.35 Å). S2 has 1 Sb at 2.56 Å and 5 La at 2.97 to 3.35 Å. S3 has 1 Sb at 2.45 Å and 3 La (1 at 2.96, 1 at 3.11 and 1 at 3.21 Å). S4 has 2 Sb at 2.46 and 3.26 Å and 3 La (1 at 2.98, 1 at 3.12 and 1 at 3.21 Å). S5 and S6 have 1 Fe at 2.30 to 2.31 Å and 4 La at 2.91 to 3.25 Å. The shortest La–Fe distance is 3.61 Å, Sb–Sb 3.79 Å and Fe–Sb 3.95 Å.", "Formation energy: −1.702 eV per atom, from double hcp La (space group P6_3/mmc), ferromagnetic bcc Fe (space group Im-3m), rhombohedral Sb (space group R-3m) and orthorhombic S₈ (space group Fddd).", "Magnetism: antiferromagnetic, with no net moment. Spins are opposed in all of the Fe–Fe pairs at 5.34 Å and in none at 6.70 Å. The spins form alternating (010) layers, 3.8 Å apart. The moments within atomic spheres, whose radii are about 0.4 of each atom's shortest bond and so grow with it, are Fe ±3.31, S5 ±0.04, S6 ±0.04 μB. r²SCAN searched the magnetic orders from six collinear starts, and its best with opposed spins was then relaxed in r²SCANh, as were parallel spins. In r²SCANh it lies 7.1 meV per Fe below them. In r²SCAN itself, the best order with opposed spins lies 8.5 meV per Fe below parallel spins.", "r²SCAN had relaxed the crystal to 22.78 Å³ per atom.", "Band gap (r²SCANh): 1.61 eV, direct, at Γ. On this structure r²SCAN's gap is 0.44 eV, and direct."]}, "run_times": {"this_calculation": ["The learned potential PET-OMat, first guess at the structure, which DFT may not use (68 atoms): 11 s on 4 vCPUs (AMD EPYC).", "r²SCAN single point, 12 runs (68 atoms): from 24 s (8 k-points, light settings) to 13 min (45 k-points, spin-polarised) on 16 vCPUs, summing to 45 min.", "r²SCAN single point, 2 runs (68 atoms, 2 k-points, spin-polarised): 48 to 59 s each on 4 vCPUs (AMD EPYC).", "r²SCAN relaxation (68 atoms, 45 k-points, spin-polarised, 9 steps): 7.6 min on 16 vCPUs (Intel Xeon).", "r²SCANh single point, 3 runs (68 atoms, spin-polarised): from 2.0 min (2 k-points) to 2.7 min (4 k-points) on 32 vCPUs (AMD EPYC), summing to 7.3 min.", "PBEsol+U single point, 4 runs (68 atoms, 2 k-points, spin-polarised): 43 to 56 s each on 4 vCPUs (AMD EPYC), summing to 3.4 min.", "PBEsol+U search for the lowest filling of the orbitals, 2 runs (68 atoms, 2 k-points, spin-polarised, light settings): 2.6 to 13 min each on 16 vCPUs (AMD EPYC).", "r²SCANh single point, 2 runs (68 atoms, 2 k-points, spin-polarised): 14 to 16 min each on 32 vCPUs (AMD EPYC).", "r²SCANh relaxation, 2 runs (68 atoms, 2 k-points, spin-polarised, 7 steps): 3.3 to 6.6 min each on 32 vCPUs.", "r²SCAN single point with band energies, 2 runs (68 atoms, 45 k-points, spin-polarised): 26 min (bands at 4 k-points) and 27 min (bands at 40 k-points) on 16 vCPUs (Intel Xeon).", "Together these used 58 vCPU-hours."]}}